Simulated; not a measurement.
{"formula": "RbLuMnTe3", "space_group": "Cmcm", "property": "effective masses", "method": {"name": "r²SCAN+rVV10 without spin–orbit coupling or phonons, as the bare bands' conductivity masses, averaged over each edge's carriers at 300 K", "program": "The DFT code and BoltzTraP2 26.3.1", "known_error": "We have no test on magnets, whose masses depend strongly on the functional."}, "notes": ["A carrier's mass is the harmonic mean over directions.", "The distance to the next band is the least at one k-point, among the states within 0.1 eV of the edge.", "The masses are averaged over magnetic domains.", "Spin–orbit coupling on its heavy atoms can change the masses markedly.", "The moments are held in their order, which a real crystal may have lost at 300 K. Another order, even of nearly the same energy, can halve or double a heavy mass.", "The remaining notes are on the crystal's structure and ground state.", "Without a U, the gap in r²SCAN+rVV10 of a compound with moments on an open d shell can be several times too narrow.", "With spin–orbit coupling a gap in r²SCAN+rVV10 is usually too narrow, so it needn't be nearer the real one than the gap without.", "r²SCAN+rVV10 can choose the wrong magnetic order, or give one to a crystal that really has none."], "caution": "The crystal's structure or ground state is in some doubt; see the notes after the results.", "values": {"electron_mass_mₑ": 1.8, "electron_masses_by_direction_mₑ": {"along a": 1.3, "along c": 1.3, "along b": 7.3}, "electron_density_of_states_mass_mₑ": 3.4, "effective_density_of_conduction_states_at_300_K_per_cm3": 1.6e+20, "distance_to_the_next_conduction_band_of_its_spin_eV": 0.0, "hole_mass_mₑ": 0.75, "hole_masses_by_direction_mₑ": {"along a": 0.33, "along c": 1.9, "along b": 2.2}, "hole_density_of_states_mass_mₑ": 1.0, "effective_density_of_valence_states_at_300_K_per_cm3": 2.6e+19, "distance_to_the_next_valence_band_of_its_spin_eV": 0.03}, "structure": {"cell": {"a": 4.354, "b": 15.993, "c": 11.491}, "sites": [["Rb", "4c", 0, 0.2527, 0.25], ["Lu", "4a", 0, 0, 0], ["Mn", "4c", 0, 0.5387, 0.25], ["Te", "4c", 0, 0.9355, 0.25], ["Te", "8f", 0, 0.3727, 0.5521]], "relaxed_in": "r²SCAN+rVV10", "starting_structure": "a calculated one, made by putting other elements into a structure from the Materials Project or the Crystallography Open Database and relaxing it with the learned potential PET-OMat"}, "ground_state": {"method": "r²SCAN+rVV10", "program": "dft", "energy_above_hull_meV_per_atom": 0, "magnetic_order": "antiferromagnetic"}, "notes_on_the_results": {"notes": ["The magnetic cell is twice as large as the crystal's primitive cell. That folds the bands, so the next band can be the same one, brought from another wavevector.", "The remaining notes are on the crystal's structure and ground state.", "The ground state's band edges weren't searched for again with spin–orbit coupling, so its gap with that may be too wide."]}, "run_times": {"this_property": ["r²SCAN+rVV10 single point with band energies, 6 runs (24 atoms, 60 k-points, spin-polarised): from 32 s (bands at 26 k-points) to 11 min (bands at 320 k-points) on 16 vCPUs, summing to 33 min.", "BoltzTraP2, band interpolation and Boltzmann transport (24 atoms, 22 bands, 698 irreducible k-points): 16 s on 4 vCPUs (AMD EPYC).", "Together these used 8.9 vCPU-hours."]}}